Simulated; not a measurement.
{"formula": "Ti5Ta2Al2", "space_group": "C2/m", "property": "Bader charges", "method": {"name": "r²SCAN, with Bader's analysis of the density", "program": "our DFT code", "known_error": "In our tests on over 100 crystals, our DFT code's and VASP's mean charges of an element differed by 0.01 e in the median, and by about 0.3 e at most, in perchlorates, where our DFT code's match a calculation with all the electrons."}, "notes": ["Sites are numbered by element in the order of the structure's list, and are given only where an element's atoms differ by 0.05 e or more.", "A Bader charge is not an oxidation state: in a salt it's usually smaller, and in an alloy it also counts how the atoms share the space.", "Our own script averages the atoms' charges, and gives any maximum of the density on a bond between two like atoms of a non-metal or metalloid to those atoms.", "Electrons between the atoms, as in an electride, count as an atom's unless the density has a maximum there.", "The values leave out spin–orbit coupling.", "The remaining notes are on the crystal's structure and ground state.", "r²SCAN can give a metal moments that are too large, or that the real one lacks, and can choose the wrong order."], "caution": "The crystal's structure or ground state is in some doubt; see the notes after the results.", "values": {"mean_charges_e": {"Ti": 0.72, "Ta": -1.04, "Al": -0.76}, "charges_of_unlike_sites_e": {"Ti1": 0.88, "Ti2": 0.63, "Ti3": 0.73}, "mean_basin_volumes_Å3": {"Ti": 13.3, "Ta": 24.0, "Al": 19.4}}, "structure": {"cell": {"a": 9.693, "b": 3.669, "c": 9.138, "beta": 109.37}, "sites": [["Ti", "2a", 0, 0, 0], ["Ti", "4i", 0.3308, 0, 0.442], ["Ti", "4i", 0.3361, 0, 0.7746], ["Ta", "4i", 0.3333, 0, 0.1144], ["Al", "4i", 0.0017, 0, 0.337]], "relaxed_in": "r²SCAN", "starting_structure": "a calculated one from the Alexandria database"}, "ground_state": {"method": "r²SCAN", "program": "our DFT code", "energy_above_hull_meV_per_atom": 83, "magnetic_order": "antiferromagnetic", "kind_of_order_is_decided_in_this_method": false}, "repeats": [{"of": "Bader's analysis", "report": ["The program critic2 divided VASP's r²SCAN density of our DFT code's structure among the atoms by Bader's method.", "Bader charges, in e, as each element's mean: Ti +0.68, Ta −0.99 and Al −0.72.", "Where an element's atoms differ, their charges by site are: Ti1 +0.84, Ti2 +0.61 and Ti3 +0.68."]}], "notes_on_the_results": {"notes": ["The remaining notes are on the crystal's structure and ground state.", "The magnetic order is undecided, since the lowest states are too close to rank with confidence."]}, "run_times": {"this_property": ["Our DFT code, r²SCAN single point with Bader charges (18 atoms, 392 k-points, spin-polarised): 2.5 min on 16 vCPUs (AMD EPYC)."]}}